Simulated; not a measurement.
{"formula": "CoPtTaO6", "space_group": "P4_2nm", "property": "effective masses", "method": {"name": "r²SCAN+U without spin–orbit coupling or phonons, as the bare bands' conductivity masses, averaged over each edge's carriers at 300 K", "program": "The DFT code and BoltzTraP2 26.3.1"}, "notes": ["A carrier's mass is the harmonic mean over directions.", "The distance to the next band is the least at one k-point, among the states within 0.1 eV of the edge.", "The remaining notes are on the crystal's structure and ground state.", "In a compound of low-spin Fe, Co or Ni without moments, the gap in r²SCAN+U can be too wide as well as too narrow."], "caution": "Some of these results are doubtful; see the notes after them.", "values": {"electron_mass_mₑ": 0.76, "electron_masses_by_direction_mₑ": {"in the ab plane": 0.6, "along c": 1.5}, "electron_density_of_states_mass_mₑ": 0.76, "effective_density_of_conduction_states_at_300_K_per_cm3": 1.7e+19, "conduction_bottom_at": "Γ", "distance_to_the_next_conduction_band_eV": 0.16, "hole_mass_mₑ": 4.4, "hole_masses_by_direction_mₑ": {"in the ab plane": 3.5, "along c": 10}, "hole_density_of_states_mass_mₑ": 4.7, "effective_density_of_valence_states_at_300_K_per_cm3": 2.6e+20, "valence_top_at": "A", "distance_to_the_next_valence_band_eV": 0.0}, "structure": {"cell": {"a": 4.571, "c": 9.012}, "sites": [["Co", "2a", 0, 0, 0], ["Pt", "2a", 0, 0, 0.3357], ["Ta", "2a", 0, 0, 0.665], ["O", "4c", 0.1903, 0.1903, 0.1615], ["O", "4c", 0.1915, 0.1915, 0.8353], ["O", "4c", 0.2068, 0.2068, 0.5069]], "relaxed_in": "r²SCAN+U (U = 2.3 eV on Co)", "starting_structure": "a calculated one from the Alexandria database"}, "ground_state": {"method": "r²SCAN+U", "program": "dft", "energy_above_hull_meV_per_atom": 46, "magnetic_order": "none"}, "notes_on_the_results": {"notes": ["The gap of these bands, 1.33 eV, is well under HSE06's with spin–orbit coupling, 2.66, but HSE06 can overstate the gaps of such compounds, so either may be the nearer."], "on_the_method": {"known_error": "We have no test on bands as narrow as its holes', whose masses depend strongly on the functional and the U, and whose real carriers often hop as small polarons."}}, "run_times": {"this_property": ["r²SCAN+U single point with band energies (18 atoms, 192 k-points, bands at 40 k-points): 35 s on 4 vCPUs (Intel Xeon).", "r²SCAN+U single point with band energies, 4 runs (18 atoms, 192 k-points): from 15 s (bands at 117 k-points) to 42 s (bands at 320 k-points) on 16 vCPUs, summing to 2.0 min.", "BoltzTraP2, band interpolation and Boltzmann transport (18 atoms, 6 bands, 322 irreducible k-points): 5 s on 4 vCPUs (AMD EPYC).", "Together these used 35 vCPU-minutes."]}}